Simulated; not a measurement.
{"formula": "FeTiSbO6", "space_group": "P-31c", "property": "Mössbauer parameters", "of": {"nucleus": "121Sb"}, "method": {"name": "r²SCAN", "program": "dft", "known_error": "In our tests its isomer shifts missed 16 measured ones by 0.5 mm/s on average, and its quadrupole couplings missed 83 measured ones of various elements, three of them Sb's, by 10% in the median."}, "notes": ["The parameters are for atoms at rest. Velocities are for the γ ray of 37.13 keV. They are calculated without the U, on the structure and in the magnetic order that r²SCAN+U gave. The coupling is eQVzz, for the ground level's tabulated quadrupole moment Q of −543 mb (Stone, IAEA, INDC(NDS)-0833, 2021).", "The hyperfine field rests on the calculated magnetic order, leaves out its orbital and dipolar parts, and isn't given as a value. At Sb in Pd₂MnSb it was 15% too large (Phys. Rev. C 13, OSTI 7362589).", "The isomer shift is against InSb, from the density at the nucleus by a straight line that is fitted to the measured shifts of 16 sites. In our tests that line put InSb itself at +0.47 mm/s, and not at zero. How well it ranks similar crystals hasn't been tested.", "Spin–orbit coupling is left out, which can move the gradients at and beside Sb. In our tests it moved some heavy elements' by next to nothing, and Bi's in Bi₂Se₃ by over half.", "The gradients are those of the magnetic state, whose order, uneven filling of the orbitals or slight distortion can give a site a gradient or an asymmetry that the structure's symmetry forbids.", "The remaining notes are on the crystal's structure and ground state.", "In our tests on oxides, the gap in r²SCAN with a U missed measured ones by 0.5 eV on average, and was about as often too wide as too narrow.", "r²SCAN+U can choose the wrong magnetic order, or give one to a crystal that really has none."], "values": {"sites": {"Sb": {"isomer_shift_mm_per_s": 8.08, "quadrupole_coupling_mm_per_s": -1.7, "Vzz_1e21_V_per_m2": 3.88, "asymmetry": 0, "Vzz_axis": "along c", "contact_hyperfine_field_T": null}}}, "structure": {"cell": {"a": 5.069, "c": 8.771}, "sites": [["Fe", "2b", 0, 0, 0], ["Ti", "2c", "1/3", "2/3", 0.25], ["Sb", "2d", "2/3", "1/3", 0.25], ["O", "12i", 0.003, 0.3426, 0.1297]], "relaxed_in": "r²SCAN+U (U = 2.5 eV on Fe and 1.4 eV on Ti)", "starting_structure": "a calculated one from the Alexandria database"}, "ground_state": {"method": "r²SCAN+U", "program": "dft", "energy_above_hull_meV_per_atom": 109, "magnetic_order": "antiferromagnetic"}, "notes_on_the_results": {"notes": ["At Sb the calculation gives a contact hyperfine field of zero.", "By Löwdin's projections, Sb's valence shell holds 0.98 s and 1.77 p electrons, of which the p orbital along the axis of Vzz holds 0.58 electrons, and the two across it 0.60 each on average. These counts move charge from anions to cations, so they compare only between sites with like neighbours, and to about 0.03 electron. In our tests an imbalance of under 0.2 electron followed the gradient poorly. In a few test crystals an s electron was worth about −19 mm/s of shift, and a p electron +1.", "The remaining notes are on the crystal's structure and ground state.", "Another structure of this formula, one from the Materials Project in space group P4_2nm, lies 102 meV per atom below the crystal."]}, "run_times": {"this_property": ["r²SCAN single point (18 atoms, 48 k-points, spin-polarised): 6 s on 4 vCPUs (AMD EPYC).", "r²SCAN single point (18 atoms, 320 k-points, spin-polarised): 18 s on 16 vCPUs (Intel Xeon).", "r²SCAN single point with electric field gradients (18 atoms, 320 k-points, spin-polarised): 35 s on 16 vCPUs (Intel Xeon).", "r²SCAN single point (18 atoms, 320 k-points, spin-polarised): 15 s on 16 vCPUs (AMD EPYC).", "Together these used 19 vCPU-minutes."]}}